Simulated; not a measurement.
{"formula": "KSb(PO4)2", "space_group": "R-3", "property": "refractive index and optical absorption", "method": {"name": "r²SCAN by independent particles, moved to HSE06's gap, without excitons, local fields, phonons or spin–orbit coupling", "program": "dft", "known_error": "In our tests on 54 crystals with direct gaps over 1.2 eV, it missed the refractive index measured below the gap by 3% on average, while Abbe numbers were about a quarter too high, and absorption near the edge was often only half the measured."}, "notes": ["If p, d or f levels of Sb form a band edge, spin–orbit coupling mixes them, which can brighten a weak or forbidden transition, though not one that parity forbids, and can shrink the spread between polarisations.", "Coordinates of k are in the reciprocal axes of the conventional cell.", "The remaining notes are on the crystal's structure and ground state.", "The gap in r²SCAN is typically 20 to 30% too narrow, by our tests."], "structure": {"cell": {"a": 4.784, "c": 25.423}, "sites": [["K", "3a", 0, 0, 0], ["Sb", "3b", 0, 0, 0.5], ["P", "6c", 0, 0, 0.2355], ["O", "6c", 0, 0, 0.2936], ["O", "18f", 0.017, 0.3787, 0.8792]], "relaxed_in": "r²SCAN", "starting_structure": "a calculated one from the Materials Project"}, "values": {"refractive_index_at_long_wavelengths": 1.62, "electronic_permittivity": 2.63, "refractive_index_at_589_nm": 1.64, "refractive_index_at_589_nm_by_polarisation": {"across c": 1.62, "along c": 1.67}, "birefringence_at_long_wavelengths": 0.048, "birefringence_at_589_nm": 0.054, "abbe_number": 54, "onset_of_direct_absorption_at_1_per_μm_eV": 5.56, "onset_above_band_gap_eV": 0.34, "onset_of_direct_absorption_at_10_per_μm_eV": 5.88, "direct_absorption_at_589_nm_per_μm": 0, "efficiency_of_an_ideal_solar_cell_0.5_μm_thick_by_direct_absorption_percent": 0.0}, "ground_state": {"method": "r²SCAN", "program": "dft", "energy_above_hull_meV_per_atom": 0, "magnetic_order": "none"}, "notes_on_the_results": {"notes": ["Every transition is moved up by 1.16 eV, which makes the least direct gap 5.39 eV, as in HSE06. The band gap in HSE06 is 5.22 eV, and without phonons nothing is absorbed between the two.", "The transition across r²SCAN's least direct gap, at a point near k = (0, 0, 0.67), is weak: its Kane energy 2|p|²/m is 0.06 eV, as a mean over polarisations (0.09 across c and 0.00 along c). That is summed over the 2 transitions within about 0.03 eV of the lowest. The first transition at that point whose mean Kane energy is 1 eV or more lies 1.43 eV higher.", "Some polarisation reaches 1 per μm at 5.51 eV, and at 5.67 eV all of them do, a spread of 0.16 eV. By axis, it is first reached at 5.67 eV across c and 5.51 eV along c.", "Up to 12 eV, the mean ε₂, smoothed, has peaks of 2.2 at 6.0 eV, 1.6 at 7.1 eV, 1.2 at 7.8 eV and 2.1 at 10.1 eV.", "The onsets share the error of HSE06's gap. In our tests on crystals other than halides to which it gave 4 to 6 eV, HSE06 missed 14 measured band gaps by 0.4 eV on average, nearly always too narrow, and 28 edges of absorption by as much, either way."]}, "run_times": {"this_property": ["HSE06 single point with band energies (12 atoms, 32 k-points, bands at 1 k-point): 11 s on 16 vCPUs (AMD EPYC).", "r²SCAN single point with independent-particle optics, 2 runs (12 atoms, 108 k-points): 10 s (1 k-point for the optics, 22 empty bands) and 5.2 min (37 empty bands) on 4 vCPUs (AMD EPYC).", "Together these used 24 vCPU-minutes."]}}